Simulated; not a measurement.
{"formula": "Mg2Pt3Au3", "space_group": "Pmmm", "property": "Bader charges", "method": {"name": "r²SCAN, with Bader's analysis of the density", "program": "our DFT code", "known_error": "In our tests on over 100 crystals, our DFT code's and VASP's mean charges of an element differed by 0.01 e in the median, and by about 0.3 e at most, in perchlorates, where our DFT code's match a calculation with all the electrons."}, "notes": ["A Bader charge is not an oxidation state: in a salt it's usually smaller, and in an alloy it also counts how the atoms share the space.", "Our own script averages the atoms' charges, and gives any maximum of the density on a bond between two like atoms of a non-metal or metalloid to those atoms.", "Electrons between the atoms, as in an electride, count as an atom's unless the density has a maximum there.", "The values leave out spin–orbit coupling."], "structure": {"cell": {"a": 3.988, "b": 4.009, "c": 8.046}, "sites": [["Mg", "2q", 0, 0, 0.2411], ["Pt", "1b", 0.5, 0, 0], ["Pt", "2t", 0.5, 0.5, 0.2481], ["Au", "1d", 0.5, 0, 0.5], ["Au", "1e", 0, 0.5, 0], ["Au", "1g", 0, 0.5, 0.5]], "relaxed_in": "r²SCAN", "starting_structure": "a calculated one from the Alexandria database"}, "values": {"mean_charges_e": {"Mg": 1.66, "Pt": -0.65, "Au": -0.45}, "mean_basin_volumes_Å3": {"Mg": 5.2, "Pt": 20.0, "Au": 19.4}}, "ground_state": {"method": "r²SCAN", "program": "our DFT code", "energy_above_hull_meV_per_atom": 5, "magnetic_order": "none"}, "run_times": {"this_property": ["Our DFT code, r²SCAN single point with Bader charges (8 atoms, 648 k-points): 25 s on 4 vCPUs (AMD EPYC)."]}}